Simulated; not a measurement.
{"formula": "CrAt2", "space_group": "C2/m", "property": "magnetic ground state among collinear orders", "method": {"name": "r²SCAN+rVV10", "program": "dft", "known_error": "On insulators without a U in our tests, it told rightly whether a magnet has a net moment or is an antiferromagnet in 124 of 135, missed measured ordered moments by 0.4 μB on average, and gave an order to 9 of 22 that really have none."}, "notes": ["The moments are spins alone, and a site's is that within a sphere whose radius is about 0.4 of its atom's shortest bond.", "The values with spin–orbit coupling rest on a further run, with no atom moved and the spins started along c. All the others leave it out.", "Nearly all the compounds of At from which the hull is built are copies of like elements' compounds, so a missing competing phase is likelier than usual.", "Without a U, the gap in r²SCAN+rVV10 of a compound with moments on an open d shell can be several times too narrow.", "With spin–orbit coupling a gap in r²SCAN+rVV10 is usually too narrow, so it needn't be nearer the real one than the gap without."], "caution": "Some of these results are doubtful; see the notes after them.", "structure": {"cell": {"a": 7.675, "b": 4.051, "c": 7.661, "beta": 114.7}, "sites": [["Cr", "2a", 0, 0, 0], ["At", "4i", 0.2651, 0, 0.7532]], "relaxed_in": "r²SCAN+rVV10", "starting_structure": "a guess, made by putting other elements into another crystal's structure, with its cell estimated from like compounds, by learned potentials and a fit to DFT's volumes"}, "values": {"magnetic_order": "antiferromagnetic", "kind_of_order_is_decided_in_this_method": true, "net_moment_μB_per_formula_unit": 0.0, "site_moments_μB": {"Cr": [3.78, -3.78], "At": [0.08, -0.08]}, "with_spin_orbit": {"sizes_of_spin_moments_μB": {"Cr": 3.81}}, "without_it_on_the_same_k_points": {"sizes_of_spin_moments_μB": {"Cr": 3.78}}, "list_of_orders": [{"order": "the ground state's order (spins opposed in none of the Cr–Cr pairs at 4.06 Å, all at 4.34 Å and all at 7.26 Å)", "energy_meV_per_magnetic_atom": -4.8}, {"order": "spins opposed in none of the Cr–Cr pairs at 4.06 Å, all at 4.34 Å and half at 7.26 Å", "energy_meV_per_magnetic_atom": -3.9}, {"order": "spins opposed in none of the Cr–Cr pairs at 4.06 Å, all at 4.34 Å and none at 7.26 Å", "energy_meV_per_magnetic_atom": -2.9}, {"order": "parallel spins", "energy_meV_per_magnetic_atom": 0}, {"order": "spins opposed in all of the Cr–Cr pairs at 4.06 Å, half at 4.34 Å and half at 7.26 Å", "energy_meV_per_magnetic_atom": 1.5}]}, "ground_state": {"method": "r²SCAN+rVV10", "program": "dft", "energy_above_hull_meV_per_atom": 9}, "notes_on_the_results": {"notes": ["By their coarse meshes of k-points, the list's energies can be several meV off.", "r²SCAN puts the magnetic metals Cr, Fe and Co too low in energy beside many of their compounds, so one that has been made can seem unstable, most of all where that element is among its competing phases. Spin–orbit coupling, left out unless a result names it, is strong in At. In our r²SCAN tests it raised four astatides' formation energies by 0.2 eV per At atom, lowered KAtF₄'s by as much, and narrowed the astatides' gaps by up to 0.9 eV.", "Spins are parallel out to 4.05 Å, and opposed in all of the Cr–Cr pairs at 4.34 Å. The spins form alternating (100) layers, 3.5 Å apart.", "This is the lowest state found from six collinear starts. The list's distances and energies, per Cr, are from rougher runs with fewer k-points, on the structure relaxed from parallel spins. With the two compared states relaxed and with the full k-points, this state lies 5.3 meV per Cr below parallel spins. The list leaves out further states, from +6.7 up."]}}